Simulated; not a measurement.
{"formula": "Ba2Pd3PtIn4", "space_group": "P-4m2", "property": "orbital make-up of the electronic states", "method": {"name": "r²SCAN, with Löwdin's projections of the states", "program": "our DFT code", "known_error": "In our tests on 61 crystals, our DFT code and VASP agreed within 0.05 eV on a centre and 1 point on a share nine times in ten, but another choice of orbitals often changes a share by 10 to 60% of itself, and typically moves a centre by 0.1 eV, or by 0.3 for an early metal's d and 0.7 for a metal's p."}, "notes": ["Our DFT code projects the states on free atoms' orbitals, made orthogonal by Löwdin's method, and our own script averages over energy, so counts and shares are approximate.", "A shell's centre is the mean energy of the middle 80% of its filled states, over all its element's atoms, and its marks are the means around their 10% and 90% points. Its count includes its share of the bonds, so a formally empty shell has one too.", "Energies are from the Fermi level, and states are counted down to −12 eV, or −17 for Ba 5p, In 5s and In 5p. A shell may have gaps between its marks, so its centre is a mean and needn't be a level. Weight in a distant band can pull a mark far out, and the centre too.", "Densities of states are of both spins, and are converged to about 5%, except beside narrow peaks and in dips. Those at the Fermi level are averaged over about 0.1 eV, so beside a steep edge they take in its tail.", "The rest of the states lies in shells that aren't named, such as most elements' outer s, or in no orbital, as between the atoms. Most metals' empty p shells aren't projected on, so their neighbours' counts and shares take in part of that weight.", "The empty d shell of Ba is projected on for the shares, and not for the counts.", "The d shell of Ba is wide enough to take in part of the neighbours' states, so its weight at the Fermi level can be too high.", "These states are calculated without spin–orbit coupling, which would split Ba 5p, In 5p and Pt 5d."], "structure": {"cell": {"a": 4.837, "c": 10.565}, "sites": [["Ba", "2g", 0, 0.5, 0.2352], ["Pd", "1a", 0, 0, 0], ["Pd", "2g", 0, 0.5, 0.6242], ["Pt", "1b", 0.5, 0.5, 0], ["In", "1c", 0.5, 0.5, 0.5], ["In", "1d", 0, 0, 0.5], ["In", "2g", 0, 0.5, 0.8823]], "relaxed_in": "r²SCAN", "starting_structure": "a calculated one from the Alexandria database"}, "values": {"filled_shells": {"Ba 5p": {"electrons_per_atom": 5.9, "centre_eV": -13.61, "lower_mark_eV": -13.7, "upper_mark_eV": -13.0}, "Pd 4d": {"electrons_per_atom": 9.4, "centre_eV": -2.9, "lower_mark_eV": -3.9, "upper_mark_eV": -2.1}, "Pt 5d": {"electrons_per_atom": 9.2, "centre_eV": -2.94, "lower_mark_eV": -4.1, "upper_mark_eV": -1.9}, "In 5s": {"electrons_per_atom": 1.4, "centre_eV": -5.51, "lower_mark_eV": -7.3, "upper_mark_eV": -1.3}, "In 5p": {"electrons_per_atom": 2.1, "centre_eV": -2.52, "lower_mark_eV": -6.3, "upper_mark_eV": -0.3}}, "states_at_the_fermi_level_per_eV_per_atom": 0.53, "mean_states_per_eV_per_atom_in_ranges_from_the_fermi_level": {"−1.5 to 0 eV": 0.42, "−0.3 to 0 eV": 0.59, "0 to 0.3 eV": 0.5, "0 to 1.5 eV": 0.51}, "shares_at_the_fermi_level_percent": {"In 5p": 49, "Ba 5d": 20, "Pd 4d": 11, "Pt 5d": 6, "In 5s": 5, "the rest": 8}, "states_at_the_fermi_level_per_eV_per_atom_of_its_element": {"Ba 5d": 0.54, "Pd 4d": 0.2, "Pt 5d": 0.3, "In 5s": 0.071, "In 5p": 0.65}}, "ground_state": {"method": "r²SCAN", "program": "our DFT code", "energy_above_hull_meV_per_atom": 31, "magnetic_order": "none"}, "notes_on_the_results": {"notes": ["Within 1.5 eV of the Fermi level the density of states, per eV and atom and averaged over about 0.1 eV, is highest (0.63) at +0.60 eV. Within 1.5 eV of the Fermi level it is lowest (0.29) at −1.45 eV."]}, "run_times": {"this_property": ["Our DFT code, r²SCAN single point with density of states, 2 runs (10 atoms, 256 k-points, 1,372-point k-mesh for the density of states): 39 to 42 s each on 16 vCPUs (AMD EPYC).", "Of these, the runs added for the analysis of the shells (methods run: r²SCAN) used 11 vCPU-minutes.", "Of these, the runs added for the analysis of the Fermi level (methods run: r²SCAN) used 10 vCPU-minutes.", "A calculation may also rest on runs that weren't added for it."]}}